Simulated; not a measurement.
{"formula": "CrMoO4", "space_group": "I4_1md", "property": "Bader charges", "method": {"name": "r²SCAN+U (U = 1 eV on Cr and 2.7 eV on Mo), with Bader's analysis of the density", "program": "our DFT code", "known_error": "In our tests on over 100 crystals, our DFT code's and VASP's mean charges of an element differed by 0.01 e in the median, and by about 0.3 e at most, in perchlorates, where our DFT code's match a calculation with all the electrons."}, "notes": ["A Bader charge is not an oxidation state: in a salt it's usually smaller, and in an alloy it also counts how the atoms share the space.", "Our own script averages the atoms' charges, and gives any maximum of the density on a bond between two like atoms of a non-metal or metalloid to those atoms.", "The remaining notes are on the crystal's structure and ground state.", "The gap in r²SCAN+U may be too narrow, but a U on Mo or W can also open a gap in a crystal that is really a metal.", "r²SCAN+U can choose the wrong magnetic order, or give one to a crystal that really has none."], "structure": {"cell": {"a": 6.424, "c": 6.166}, "sites": [["Cr", "4a", 0, 0, 0], ["Mo", "4a", 0, 0, 0.485], ["O", "8b", 0, 0.193, 0.2477], ["O", "8b", 0, 0.2039, 0.7603]], "relaxed_in": "r²SCAN+U (U = 1 eV on Cr and 2.7 eV on Mo)", "starting_structure": "a calculated one from the Alexandria database"}, "values": {"mean_charges_e": {"Cr": 1.94, "Mo": 2.64, "O": -1.15}, "mean_basin_volumes_Å3": {"Cr": 7.6, "Mo": 9.6, "O": 11.6}}, "ground_state": {"method": "r²SCAN+U", "program": "our DFT code", "energy_above_hull_meV_per_atom": 0, "magnetic_order": "ferromagnetic"}, "run_times": {"this_property": ["Our DFT code, r²SCAN+U single point with Bader charges (12 atoms, 7×7×7 k-mesh, spin-polarised): 47 s on 4 vCPUs (AMD EPYC)."]}}